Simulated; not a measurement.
{"formula": "SrF2", "space_group": "Fm-3m", "property": "sound speeds, the Debye temperature, and rough estimates of the thermal conductivity", "method": {"name": "Christoffel's equation for sound, starting from the crystal as relaxed in r²SCAN", "program": "VASP 6.6.1", "run_in": "r²SCAN", "by_quantity": ["Debye temperature, longitudinal speed of sound, transverse speed of sound: r²SCAN, from the elastic constants"], "in_general": "The elastic constants, from strained cells in the ground state's own method, give the speeds and the Debye temperature. Cahill's model gives the conductivity of a glass, and Slack's formula a rough one for the crystal, with no scattering calculated and the anharmonicity guessed from Poisson's ratio. In our test on 51 measured crystals, with r²SCAN's elastic constants, Slack's was typically off by a factor of 2.6, either way. The ground state's own program gives the stresses. Our own scripts fit the elastic constants to them, and apply the published formulas."}, "values": {"longitudinal_sound_speed_of_a_polycrystal_in_km/s": 5.36, "shear_sound_speed_of_a_polycrystal_in_km/s": 2.9, "Debye_mean_of_the_sound_speeds_in_km/s": 3.24, "highest_sound_speed_in_any_direction_in_km/s": 5.47, "lowest_sound_speed_in_any_direction_in_km/s": 2.8, "acoustic_impedance_of_a_polycrystal_in_MRayl": 23.1, "Debye_temperature_from_the_elastic_constants_in_K": 381, "least_lattice_thermal_conductivity_at_300_K_by_Cahill's_model_in_W/(m_K)": 0.87, "lattice_thermal_conductivity_at_300_K_by_Slack's_formula_in_W/(m_K)": 9.8}, "structure": {"cell": {"a": 5.788}, "sites": [["Sr", "4a", 0, 0, 0], ["F", "8c", 0.25, 0.25, 0.25]], "relaxed_in": "r²SCAN", "starting_structure": "a measured one from the Crystallography Open Database"}, "notes_on_the_results": {"notes": ["Sound, from the elastic constants by VASP's r²SCAN: in a polycrystal 5.36 km/s lengthwise and 2.90 in shear, from a bulk modulus of 75.3 GPa, a shear modulus of 36.3 GPa and a density of 4.30 g/cm³. Its acoustic impedance is 23.1 MRayl.", "The three waves' speeds in km/s are 5.47, 2.80 and 2.80 along a. Over all directions they range from 2.80 to 5.47.", "Debye temperature: 381 K, from a mean speed of 3.24 km/s, which is over the single crystal's directions and weights the slowest waves most.", "Cahill's model gives 0.87 W/(m K) at 300 K for the conductivity that its lattice would have as a glass, which is roughly the least that it could have.", "Slack's formula gives 9.8 W/(m K) at 300 K, for 3 atoms in the primitive cell and a Grüneisen parameter of 1.73, which is only guessed from Poisson's ratio, 0.29. No scattering of phonons was calculated."]}, "run_times": {"this_calculation": ["The learned potential PET-OMat, finite-difference Hessian to precondition DFT's relaxation, 2 runs (3 atoms): 9 s each on 4 vCPUs (AMD EPYC).", "VASP, r²SCAN relaxation in a fixed cell for the elastic constants, 2 runs (3 atoms, 7×7×7 k-mesh, 2 steps): 43 to 47 s each on 4 vCPUs (AMD EPYC).", "Together these used 7.2 vCPU-minutes."]}}